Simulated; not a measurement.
{"formula": "Tl2CuAuSe4", "space_group": "I-4", "property": "relaxed structure and formation energy", "method": {"name": "r²SCAN+rVV10", "program": "dft"}, "notes": ["A learned potential took the relaxation's first steps, and DFT finished it. No distortion of lower symmetry was looked for, except any that an order of spins or orbitals brings, so the crystal may be unstable against one.", "The values with spin–orbit coupling rest on a further run, with no atom moved. All the others leave it out.", "The hull is built from a list of measured and predicted phases of these elements, in the same method. Most of those were relaxed by a learned potential and then loosely by DFT, which in a few left the potential's cell as it was.", "In our tests the cohesive energies of 22 transition metals missed by 0.4 eV per atom on average, and a compound carries its elements' errors in proportion.", "Without spin–orbit coupling, which lowers free atoms of Tl, Pb, Bi and Po, the cohesive energy is too high.", "A label such as Tl1 counts that element's sites, in the structure's order.", "The formation energy is relative to hcp Tl, fcc Cu, fcc Au and trigonal Se.", "Our list of phases has no other structure of this formula, so none was compared.", "r²SCAN+rVV10 puts Cu's and Ag's filled d levels too high, so such a compound's gap is typically 0.6 to 1.1 eV too narrow, and can close."], "caution": "Some of these results are doubtful; see the notes after them.", "values": {"formation_energy_eV_per_atom": -0.181, "energy_above_hull_meV_per_atom": 88, "cohesive_energy_eV_per_atom": 3.11, "band_gap_eV": 0.0, "states_at_fermi_level_per_eV_per_atom": 0.04, "unenhanced_sommerfeld_coefficient_mJ_per_K2_per_mol_of_atoms": 0.1, "density_g_per_cm3": 7.64, "volume_Å3_per_atom": 26.78, "magnetic_order": "none", "formation_energy_with_spin_orbit_eV_per_atom": -0.171, "band_gap_with_spin_orbit_eV": 0.0, "states_at_fermi_level_with_spin_orbit_per_eV_per_atom": 0.05, "dimensions_of_bonding": 3, "is_polar": false, "nearest_neighbours_Å": {"Cu–Se": 2.39, "Au–Se": 2.58, "Tl–Se": 2.7}, "neighbours": {"Tl1": "4 Se at 2.71 Å [TlSe₄ tetrahedron, angles 106 to 116°]", "Tl2": "4 Se at 2.70 Å [TlSe₄ tetrahedron]", "Cu": "4 Se at 2.39 Å [CuSe₄ tetrahedron]", "Au": "4 Se at 2.58 Å [AuSe₄ tetrahedron, angles 104 to 112°]", "Se": "1 Cu at 2.39 Å, 1 Au at 2.58 Å and 2 Tl at 2.70 and 2.71 Å"}, "lowest_mixture_of_other_formulas": [{"formula": "TlAuSe2", "space_group": "P4/mbm", "share_of_atoms": 0.5, "formation_energy_eV_per_atom": -0.246, "structure_is_from": "our own calculations"}, {"formula": "TlCu2Se2", "space_group": "I4/mmm", "share_of_atoms": 0.208, "formation_energy_eV_per_atom": -0.312, "structure_is_from": "the Materials Project"}, {"formula": "TlSe", "space_group": "I4/mcm", "share_of_atoms": 0.167, "formation_energy_eV_per_atom": -0.371, "structure_is_from": "the Materials Project"}, {"formula": "CuSe2", "space_group": "Pnnm", "share_of_atoms": 0.125, "formation_energy_eV_per_atom": -0.147, "structure_is_from": "the Materials Project"}], "energy_above_that_mixture_meV_per_atom": 88}, "structure": {"cell": {"a": 5.951, "c": 12.099}, "sites": [["Tl", "2a", 0, 0, 0], ["Tl", "2c", 0, 0.5, 0.25], ["Cu", "2b", 0, 0, 0.5], ["Au", "2d", 0, 0.5, 0.75], ["Se", "8g", 0.2175, 0.2355, 0.6189]], "relaxed_in": "r²SCAN+rVV10", "before_relaxation": {"source": "a calculated one from the Open Quantum Materials Database", "space_group": "I-4", "cell": {"a": 6.068, "c": 12.301}, "sites": [["Tl", "2a", 0, 0, 0], ["Tl", "2c", 0, 0.5, 0.25], ["Cu", "2b", 0, 0, 0.5], ["Au", "2d", 0, 0.5, 0.75], ["Se", "8g", 0.2159, 0.2361, 0.6193]]}}, "notes_on_the_results": {"notes": ["The states at the Fermi level are averaged over about 0.1 eV. Its bands overlap so little that this average may be what gives it most of them, so they and the Sommerfeld coefficient are only rough.", "Through its 4 Se, each Tl shares corners with 4 Tl (Tl–Se–Tl 103°), 4 Cu and 4 Au. Through its 4 Se, Cu shares corners with 8 Tl and 4 Au. Through its 4 Se, Au shares corners with 8 Tl and 4 Cu.", "No lower state came from starting with parallel spins.", "Any gap is under 0.05 eV, as the valence and conduction bands touch or nearly do.", "With spin–orbit coupling it has no gap, as the valence and conduction bands touch. Without it there is none, as they overlap by at least 0.02 eV."], "on_the_method": {"known_error": "On compounds with a large volume per atom in our tests, it missed measured formation enthalpies by 0.06 eV per atom and volumes by 1.7% on average. Its competing phases and elements may have used any of our builds. Put on one zero, their energies agreed within 0.13 meV per atom in nine of ten, but about one magnetic run in fifty ended in another state."}}, "run_times": {"relaxation_and_ground_state": ["The learned potential PET-MAD, first guess at the structure, which DFT may not use (8 atoms): 22 s on 4 vCPUs (Intel Xeon).", "r²SCAN+rVV10 single point, 4 runs (8 atoms): from 19 s (144 k-points, light settings) to 36 s (144 k-points, spin-polarised, light settings) on 4 vCPUs (Intel Xeon), summing to 2.0 min.", "r²SCAN+rVV10 single point (8 atoms, 432 k-points): 12 s on 16 vCPUs (Intel Xeon).", "r²SCAN+rVV10 relaxation (8 atoms, 200 k-points, 4 steps): 7 s on 16 vCPUs (AMD EPYC).", "r²SCAN+rVV10 single point with band energies, 2 runs (8 atoms, 200 k-points): 12 s (bands at 162 k-points) and 22 s (bands at 476 k-points) on 16 vCPUs (Intel Xeon).", "r²SCAN+rVV10 single point with band energies, 2 runs (8 atoms, 200 k-points): 26 s (bands at 8 k-points) and 26 s (bands at 6 k-points) on 4 vCPUs (Intel Xeon).", "r²SCAN+rVV10 single point with density of states (8 atoms, 5×5×5 k-mesh, 10×10×10 k-mesh for the density of states): 19 s on 16 vCPUs (Intel Xeon).", "r²SCAN+rVV10+SOC single point with density of states (8 atoms, 5×5×5 k-mesh, 10×10×10 k-mesh for the density of states): 2.6 min on 16 vCPUs (Intel Xeon).", "r²SCAN+rVV10+SOC single point with band energies (8 atoms, 5×5×5 k-mesh, bands at 10 k-points): 29 s on 16 vCPUs (Intel Xeon).", "Together these used 82 vCPU-minutes."]}}